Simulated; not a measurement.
{"formula": "MgZrCoNi", "space_group": "F-43m", "property": "magnetic ground state among collinear orders", "method": {"name": "r²SCAN", "program": "dft", "known_error": "On metals of V to Ni other than oxides and halides in our tests, it told rightly whether a magnet has a net moment or is an antiferromagnet in 82 of 96, made strong magnets' net moments 14% too large on average, and gave moments to 13 of 22 that have no magnetic order. Its competing phases and elements may have used any of our builds. Put on one zero, their energies agreed within 0.13 meV per atom in nine of ten, but about one magnetic run in fifty ended in another state."}, "notes": ["The moments are spins alone, and a site's is that within a sphere whose radius is about 0.4 of its atom's shortest bond.", "r²SCAN puts the magnetic metals Cr, Fe and Co too low in energy beside many of their compounds, so one that has been made can seem unstable, most of all where that element is among its competing phases.", "Plain r²SCAN's moments in the antiferromagnetic metals that we tested were about right where the measured ones are large, but 1 to 2 μB too high where those are about 2 μB or less. Plain r²SCAN also gives moments, small or large, to many metals that have no magnetic order."], "caution": "Some of these results are doubtful; see the notes after them.", "structure": {"cell": {"a": 6.227}, "sites": [["Mg", "4a", 0, 0, 0], ["Zr", "4b", 0.5, 0.5, 0.5], ["Co", "4c", 0.25, 0.25, 0.25], ["Ni", "4d", 0.75, 0.75, 0.75]], "relaxed_in": "r²SCAN", "starting_structure": "a calculated one from the Alexandria database"}, "values": {"magnetic_order": "antiferromagnetic", "kind_of_order_is_decided_in_this_method": true, "net_moment_μB_per_formula_unit": 0.0, "site_moments_μB": {"Co": [1.46, -1.46], "Ni": [0.25, -0.25]}, "list_of_orders": [{"order": "the ground state's order (spins opposed in 2/3 of the Co–Co pairs at 4.40 Å and none at 6.23 Å)", "energy_meV_per_magnetic_atom": -26}, {"order": "parallel spins", "energy_meV_per_magnetic_atom": 0}, {"order": "spins opposed in 2/3 of the Co–Co pairs at 4.40 Å and 1/3 at 6.23 Å", "energy_meV_per_magnetic_atom": 45}, {"order": "spins opposed in half of the Co–Co pairs at 4.40 Å and all at 6.23 Å", "energy_meV_per_magnetic_atom": 155}]}, "ground_state": {"method": "r²SCAN", "program": "dft", "energy_above_hull_meV_per_atom": 36}, "notes_on_the_results": {"notes": ["By their coarse meshes of k-points, the list's energies can be several meV off.", "Spins are opposed in 2/3 of the Co–Co pairs at 4.40 Å and in none at 6.23 Å. The spins form alternating (100) layers, 3.1 Å apart.", "This is the lowest state found from six collinear starts. The list's distances and energies, per Co, are from rougher runs with fewer k-points, on the structure relaxed from parallel spins. With the full k-points, and relaxed only where that promised a gain, this state lies 29 meV per Co below parallel spins. Relaxing this order promised next to no gain, so its structure is the one to which the parallel start relaxed. The list leaves out the state without moments, which lies at +312."]}}